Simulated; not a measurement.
{"formula": "Ti2PdCu2", "space_group": "P4/nmm", "property": "electric field gradients and quadrupole couplings", "method": {"name": "r²SCAN", "program": "our DFT code", "known_error": "In our tests on 74 crystals, 83 quadrupole couplings of various elements lay typically 10% from the measured ones, and within 25% four times in five, though small ones can be far off."}, "notes": ["The gradients are for atoms at rest. Vzz is the tensor's principal value of largest size. A coupling is the size of eQVzz/h, for the isotope's tabulated quadrupole moment Q (Stone, IAEA, INDC(NDS)-0833, 2021). A site's number counts its element's sites in the structure's order.", "The gradient at Pd is what is left of large parts that cancel. In our repeats of gradients over 0.3 × 10²¹ V/m² that passed our other checks, our DFT code's and VASP's sizes differed by over a quarter at 3 of 36 sites of Pd and 12 of 55 of Pt."], "caution": "Some of these results are doubtful; see the notes after them.", "structure": {"origin_choice": 2, "cell": {"a": 3.188, "c": 13.959}, "sites": [["Ti", "2c", 0.25, 0.25, 0.0597], ["Ti", "2c", 0.25, 0.25, 0.6439], ["Pd", "2c", 0.25, 0.25, 0.26], ["Cu", "2c", 0.25, 0.25, 0.4571], ["Cu", "2c", 0.25, 0.25, 0.8436]], "relaxed_in": "r²SCAN", "starting_structure": "a calculated one, made by putting other elements into a structure from the Materials Project or the Crystallography Open Database and relaxing it with the learned potential PET-OMat"}, "values": {"sites": {"Ti1": {"Vzz_1e21_V_per_m2": 1.23, "asymmetry": 0.0, "isotope": "49Ti", "quadrupole_coupling_size_MHz": 7.32, "highest_NQR_line_MHz": 1.57}, "Ti2": {"Vzz_1e21_V_per_m2": 0.86, "asymmetry": 0.0, "isotope": "49Ti", "quadrupole_coupling_size_MHz": 5.17, "highest_NQR_line_MHz": 1.11}, "Pd": {"Vzz_1e21_V_per_m2": -6.77, "asymmetry": 0.0, "isotope": "105Pd", "quadrupole_coupling_size_MHz": 108, "highest_NQR_line_MHz": 32.4}, "Cu1": {"Vzz_1e21_V_per_m2": 0.62, "asymmetry": 0.0, "Vzz_axis": "along c (along its bonds to Pd and Ti)", "isotope": "63Cu", "quadrupole_coupling_size_MHz": 3.32, "highest_NQR_line_MHz": 1.66}, "Cu2": {"Vzz_1e21_V_per_m2": -2.79, "asymmetry": 0.0, "Vzz_axis": "along c (towards a neighbouring Ti)", "isotope": "63Cu", "quadrupole_coupling_size_MHz": 14.8, "highest_NQR_line_MHz": 7.42}}}, "ground_state": {"method": "r²SCAN", "program": "our DFT code", "energy_above_hull_meV_per_atom": 14, "magnetic_order": "none"}, "notes_on_the_results": {"notes": ["By Löwdin's projections, Cu1's d orbitals hold 9.68 electrons, and dxy + dx²−y² − (dxz + dyz)/2 − dz² is +0.04, with z along the axis of Vzz; Cu2's d orbitals hold 9.68 electrons, and dxy + dx²−y² − (dxz + dyz)/2 − dz² is +0.03, with z along the axis of Vzz. These counts move charge from anions to cations, so they compare only between sites with like neighbours, and to about 0.03 electron. A positive imbalance makes Vzz more positive, but uneven p orbitals, which aren't counted, often outweigh it.", "At Ti1, Ti2 and Pd, a coarser mesh of k-points may change the gradient by up to a quarter, or by 0.04 × 10²¹ V/m² where it is small."]}, "run_times": {"this_property": ["Our DFT code, r²SCAN single point with electric field gradients (10 atoms, 2,592 k-points): 27 s on 16 vCPUs (AMD EPYC).", "Our DFT code, r²SCAN single point with electric field gradients (10 atoms, 1,350 k-points): 65 s on 4 vCPUs (AMD EPYC).", "Our DFT code, r²SCAN single point (10 atoms, 676 k-points): 43 s on 4 vCPUs (AMD EPYC).", "Together these used 14 vCPU-minutes."]}}